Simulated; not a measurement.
{"material": "amorphous Ba₀.₆Si₀.₄O₁.₂N₀.₁₃ on GaSb", "family": "amorphous insulators on silicon, germanium and other cubic channels", "design": {"channel": "GaSb", "host": "Ba", "guest": "Si", "share": 0.4, "nitrogen": 0.1}, "what": "one cell of amorphous Ba₀.₆Si₀.₄O₁.₂N₀.₁₃", "formula": "Ba27N6O54Si18", "method": "Quenched from the melt with the learned potential PET-MAD, which also gave the vibrations, and relaxed with its cell in r²SCAN (our DFT code). The gap with vibrations is from one snapshot, so its difference from the gap at rest is noisy. A gap is at Γ. It passes over one filled level for every 20 anions, and up to as many empty ones that are spread over fewer than ten atoms. The optical permittivity is from r²SCAN in VASP.", "check_against_measurements": {"summary": "This method failed its check, against internal photoemission from one group on 12 channels and photoemission from seven groups on silicon. Between channels, a change in the insulator's conduction edge over the channel's valence edge was 0.68 eV off (root mean square), where 0.5 was allowed and predicting no change gives 0.70. A change of insulator was 0.69 eV off for electrons, against 0.64, and 0.87 for holes, against 0.92. Without silica, both were about twice as far off as predicting no change. Against internal photoemission, the conduction edges of insulators other than silica lay 0.5 eV too low on silicon, on average, and 0.5 eV too high on germanium. Barriers for holes were 0.7 eV too high on average, and Al₂O₃'s and HfO₂'s on silicon 0.9 to 2.3 eV too high. Nine of the alloy channels weren't compared, SiGe among them. The channel's gap, which the barrier for electrons subtracts, is unchecked, as are the density, the permittivity and the bonds.", "properties": {}}, "caveats": ["By our own rule, a cell is partly crystallised if its cations' strongest Bragg peak is over half a perfect crystal's. Glassy ones have 0.15 to 0.4 of it, and some lie between.", "The hybrid's gaps of these glasses can miss those of real films by about 2 eV either way. Silica's is 9.9 eV against a measured 8.9 (Afanas'ev and Stesmans, 2000)."], "quench_ps": 14.1, "partly_crystallised": false, "density_g_cm3": 4.328, "optical_permittivity_zz": 2.931, "gap_ev": {"r2scan": 2.847, "hse06": 3.617, "dielectric_dependent_pbe0": 5.036, "dielectric_dependent_pbe0_with_vibrations": 4.909}, "cations": {"Ba": {"anions_around": 5.926, "median_bond_angstrom": 2.755}, "Si": {"anions_around": 4.0, "median_bond_angstrom": 1.642}}, "largest_force_left_ev_angstrom": 0.042, "structure_from_learned_potential": {"lattice_angstrom": [[12.605, 0.0, 0.0], [0.0, 12.605, 0.0], [0.0, 0.0, 12.605]], "sites_fractional": [["Ba", 0.1953, 0.3485, 0.5373], ["O", 0.9705, 0.8596, 0.5061], ["O", 0.087, 0.1396, 0.7296], ["Ba", 0.9274, 0.0941, 0.8816], ["Si", 0.7206, 0.7964, 0.1674], ["O", 0.0564, 0.2597, 0.8994], ["O", 0.7391, 0.8781, 0.868], ["Si", 0.2357, 0.733, 0.6423], ["O", 0.938, 0.1318, 0.3262], ["O", 0.3275, 0.8589, 0.3232], ["O", 0.8024, 0.2792, 0.9325], ["O", 0.3762, 0.3991, 0.4589], ["O", 0.0355, 0.4757, 0.4378], ["O", 0.6316, 0.511, 0.1641], ["Si", 0.0422, 0.205, 0.3083], ["Ba", 0.3399, 0.5747, 0.3508], ["Si", 0.7905, 0.247, 0.061], ["O", 0.9981, 0.5233, 0.2316], ["Ba", 0.8528, 0.7857, 0.6588], ["Ba", 0.7628, 0.2609, 0.3219], ["O", 0.0348, 0.3402, 0.6927], ["Ba", 0.6507, 0.552, 0.3705], ["Ba", 0.0569, 0.3975, 0.0554], ["Si", 0.8045, 0.8007, 0.943], ["O", 0.1151, 0.8701, 0.3565], ["O", 0.5799, 0.3676, 0.4056], ["O", 0.7414, 0.3252, 0.7347], ["Ba", 0.4996, 0.3656, 0.0764], ["N", 0.2868, 0.603, 0.6254], ["O", 0.4089, 0.8287, 0.9379], ["O", 0.2587, 0.9752, 0.9006], ["O", 0.7976, 0.7333, 0.2471], ["Ba", 0.2622, 0.0751, 0.3705], ["Ba", 0.0954, 0.5372, 0.7484], ["O", 0.4892, 0.5868, 0.0277], ["Si", 0.2793, 0.3775, 0.8763], ["O", 0.4242, 0.0197, 0.0301], ["N", 0.4975, 0.225, 0.6301], ["O", 0.8526, 0.3398, 0.1219], ["Si", 0.9721, 0.4436, 0.3305], ["Ba", 0.2686, 0.0077, 0.686], ["O", 0.1146, 0.1564, 0.2138], ["Ba", 1.0, 0.6841, 0.354], ["Ba", 0.9617, 0.9894, 0.1786], ["Ba", 0.4883, 0.4239, 0.6242], ["Si", 0.5593, 0.6122, 0.1315], ["O", 0.1951, 0.8771, 0.1604], ["Ba", 0.6468, 0.0368, 0.0294], ["N", 0.657, 0.7792, 0.5969], ["O", 0.4925, 0.6518, 0.2349], ["Si", 0.903, 0.6419, 0.8772], ["Ba", 0.6815, 0.5244, 0.8095], ["Ba", 0.8258, 0.5461, 0.123], ["Ba", 0.4982, 0.8596, 0.452], ["O", 0.11, 0.2088, 0.4179], ["O", 0.8404, 0.1266, 0.0693], ["O", 0.2982, 0.1681, 0.5539], ["O", 0.8008, 0.8416, 0.0664], ["O", 0.5088, 0.6426, 0.7063], ["O", 0.1717, 0.7433, 0.754], ["O", 0.1468, 0.9812, 0.527], ["O", 0.6065, 0.3455, 0.8888], ["O", 0.1535, 0.7661, 0.5419], ["N", 0.3592, 0.7964, 0.6334], ["O", 0.7795, 0.6697, 0.9363], ["O", 0.4565, 0.0349, 0.5281], ["O", 0.6407, 0.7135, 0.1033], ["O", 0.8149, 0.2301, 0.5146], ["Ba", 0.1302, 0.8297, 0.9614], ["O", 0.9738, 0.5761, 0.9603], ["Si", 0.2123, 0.8223, 0.2753], ["Si", 0.3841, 0.9561, 0.9236], ["Si", 0.4274, 0.1619, 0.538], ["O", 0.4219, 0.363, 0.26], ["Si", 0.4056, 0.6689, 0.6108], ["Si", 0.0949, 0.2597, 0.7758], ["O", 0.3042, 0.2955, 0.9725], ["O", 0.1917, 0.6962, 0.2784], ["O", 0.205, 0.477, 0.9128], ["O", 0.6671, 0.2328, 0.0978], ["O", 0.6485, 0.896, 0.201], ["O", 0.2198, 0.3089, 0.7771], ["O", 0.4427, 0.2053, 0.4092], ["Ba", 0.5535, 0.8479, 0.7674], ["Ba", 0.6753, 0.1424, 0.6197], ["O", 0.9263, 0.7786, 0.8945], ["O", 0.6715, 0.552, 0.5983], ["Si", 0.4573, 0.3339, 0.3788], ["N", 0.8884, 0.6021, 0.7539], ["Ba", 0.4411, 0.8401, 0.1455], ["O", 0.672, 0.1482, 0.8346], ["Ba", 0.4574, 0.2079, 0.8294], ["Ba", 0.8585, 0.4105, 0.5883], ["Si", 0.704, 0.2733, 0.8462], ["Ba", 0.2048, 0.1189, 0.0337], ["N", 0.4917, 0.644, 0.5078], ["O", 0.0391, 0.996, 1.0], ["O", 0.4471, 0.0037, 0.8209], ["O", 0.3883, 0.4217, 0.8238], ["Ba", 0.3615, 0.6243, 0.8737], ["Si", 0.0964, 0.8721, 0.4892], ["O", 0.0057, 0.327, 0.2821], ["Si", 0.6005, 0.6609, 0.5941], ["Ba", 0.9787, 0.1142, 0.5399], ["O", 0.8437, 0.4521, 0.3551]]}, "structure_after_r2scan": {"lattice_angstrom": [[12.514, 0.073, -0.06], [0.073, 12.919, 0.386], [-0.06, 0.386, 12.261]], "sites_fractional": [["Ba", 0.2001, 0.3327, 0.5466], ["O", 0.9681, 0.8784, 0.5084], ["O", 0.0631, 0.1545, 0.7282], ["Ba", 0.9123, 0.1043, 0.8791], ["Si", 0.7107, 0.7889, 0.1759], ["O", 0.0506, 0.2546, 0.911], ["O", 0.7555, 0.8869, 0.8729], ["Si", 0.2413, 0.7321, 0.6327], ["O", 0.9365, 0.1445, 0.3268], ["O", 0.3231, 0.8709, 0.3307], ["O", 0.7848, 0.2965, 0.9427], ["O", 0.3788, 0.4003, 0.4677], ["O", 0.034, 0.4709, 0.4527], ["O", 0.619, 0.5252, 0.1437], ["Si", 0.045, 0.2105, 0.3106], ["Ba", 0.342, 0.5719, 0.3349], ["Si", 0.7845, 0.248, 0.0724], ["O", 0.9955, 0.5292, 0.2431], ["Ba", 0.8498, 0.801, 0.6654], ["Ba", 0.7508, 0.2517, 0.3362], ["O", 0.0342, 0.3572, 0.7052], ["Ba", 0.6585, 0.552, 0.3655], ["Ba", 0.0576, 0.3915, 0.0604], ["Si", 0.8152, 0.8053, 0.9561], ["O", 0.1061, 0.8758, 0.3498], ["O", 0.5774, 0.375, 0.3931], ["O", 0.7246, 0.34, 0.74], ["Ba", 0.4998, 0.3644, 0.0818], ["N", 0.2885, 0.6069, 0.6112], ["O", 0.3866, 0.8311, 0.9443], ["O", 0.2778, 0.003, 0.8813], ["O", 0.7743, 0.7059, 0.2555], ["Ba", 0.2686, 0.0794, 0.3659], ["Ba", 0.0859, 0.5463, 0.7283], ["O", 0.539, 0.6083, 0.9536], ["Si", 0.2745, 0.3714, 0.8718], ["O", 0.4368, 0.0147, 0.0271], ["N", 0.5065, 0.2173, 0.6308], ["O", 0.8482, 0.3321, 0.1378], ["Si", 0.9742, 0.4409, 0.3407], ["Ba", 0.3021, 0.9847, 0.6701], ["O", 0.1143, 0.1662, 0.2113], ["Ba", 0.0124, 0.6764, 0.3658], ["Ba", 0.9701, 0.0, 0.1834], ["Ba", 0.5081, 0.4153, 0.6315], ["Si", 0.5526, 0.6216, 0.0841], ["O", 0.1977, 0.8916, 0.156], ["Ba", 0.6498, 0.0357, 0.0371], ["N", 0.6547, 0.7751, 0.6109], ["O", 0.441, 0.6385, 0.1474], ["Si", 0.9083, 0.6494, 0.8898], ["Ba", 0.6916, 0.5281, 0.8178], ["Ba", 0.8232, 0.5357, 0.1293], ["Ba", 0.5172, 0.8668, 0.4519], ["O", 0.1138, 0.1999, 0.4239], ["O", 0.8373, 0.1311, 0.0724], ["O", 0.3087, 0.1583, 0.5539], ["O", 0.8007, 0.8389, 0.0824], ["O", 0.5073, 0.6298, 0.695], ["O", 0.1868, 0.7406, 0.7523], ["O", 0.1567, 0.9756, 0.5233], ["O", 0.5801, 0.3353, 0.8884], ["O", 0.1455, 0.7658, 0.5381], ["N", 0.365, 0.7921, 0.6172], ["O", 0.7826, 0.6805, 0.946], ["O", 0.4756, 0.041, 0.5185], ["O", 0.6224, 0.7314, 0.0974], ["O", 0.806, 0.2037, 0.5373], ["Ba", 0.1458, 0.8469, 0.9526], ["O", 0.9674, 0.5691, 0.9755], ["Si", 0.2111, 0.8344, 0.2765], ["Si", 0.3951, 0.9568, 0.9194], ["Si", 0.4381, 0.1625, 0.5335], ["O", 0.4031, 0.382, 0.2602], ["Si", 0.4093, 0.6673, 0.5939], ["Si", 0.086, 0.2628, 0.7833], ["O", 0.3102, 0.2988, 0.9793], ["O", 0.1957, 0.71, 0.28], ["O", 0.194, 0.4656, 0.9005], ["O", 0.6625, 0.2287, 0.1165], ["O", 0.6452, 0.8846, 0.2214], ["O", 0.2178, 0.2894, 0.7854], ["O", 0.4438, 0.2155, 0.4022], ["Ba", 0.564, 0.8022, 0.8087], ["Ba", 0.6656, 0.1047, 0.6438], ["O", 0.9393, 0.778, 0.9165], ["O", 0.6799, 0.5549, 0.5917], ["Si", 0.4522, 0.3436, 0.3778], ["N", 0.8936, 0.6232, 0.7612], ["Ba", 0.4328, 0.8393, 0.1525], ["O", 0.6742, 0.1538, 0.848], ["Ba", 0.4423, 0.1944, 0.8293], ["Ba", 0.8541, 0.3862, 0.591], ["Si", 0.6885, 0.2788, 0.8521], ["Ba", 0.1996, 0.1229, 0.023], ["N", 0.5007, 0.6513, 0.4906], ["O", 0.0373, 0.0013, 0.9934], ["O", 0.4793, 0.9824, 0.8201], ["O", 0.3758, 0.4179, 0.8059], ["Ba", 0.3497, 0.6126, 0.8601], ["Si", 0.0944, 0.8771, 0.4861], ["O", 0.0234, 0.3359, 0.2883], ["Si", 0.6043, 0.6592, 0.5906], ["Ba", 0.9774, 0.0968, 0.5435], ["O", 0.8449, 0.4337, 0.3633]]}, "run_times": ["r²SCAN and HSE06 on the channel's crystal in our DFT code (8 atoms): 64 s on 16 vCPUs (AMD EPYC).", "melt, quench and vibrations of the glass with PET-MAD, 6 runs (105 atoms): 956 to 3,351 s each on 4 vCPUs (AMD EPYC, Intel Xeon).", "r²SCAN relaxation of the glass in our DFT code, 6 runs (105 atoms): 312 to 780 s each on 16 vCPUs (Intel Xeon).", "levels of the glass in our DFT code, once with HSE06 and twice with dielectric-dependent PBE0, 6 runs (105 atoms): 253 to 724 s each on 16 vCPUs (AMD EPYC, Intel Xeon).", "melt and quench of the insulator on the channel with PET-MAD, 10 runs (251 atoms): 572 to 1,779 s each on 16 vCPUs (AMD EPYC, Intel Xeon).", "r²SCAN relaxation of the stack in our DFT code, 10 runs (251 atoms): 363 to 861 s each on 16 vCPUs (AMD EPYC, Intel Xeon)."]}